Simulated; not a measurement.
{"formula": "Ti5WSn2", "space_group": "I4/mmm", "property": "magnetic ground state among collinear orders", "method": {"name": "r²SCAN", "program": "dft", "known_error": "On metals with no moment on V to Ni or in an f shell in our tests, it told rightly whether a magnet has a net moment or is an antiferromagnet in 4 of 7, gave moments to 7 of 18 that have no magnetic order, and made weak magnets' moments several times too large. Its competing phases and elements may have used any of our builds. Put on one zero, their energies agreed within 0.13 meV per atom in nine of ten, but about one magnetic run in fifty ended in another state."}, "notes": ["The moments are spins alone, and a site's is that within a sphere whose radius is about 0.4 of its atom's shortest bond.", "A label such as Ti1 counts that element's sites, in the structure's order.", "The values with spin–orbit coupling rest on a further run, with no atom moved and the spins started along c. All the others leave it out."], "caution": "Some of these results are doubtful; see the notes after them.", "values": {"magnetic_order": "ferromagnetic", "kind_of_order_is_decided_in_this_method": false, "net_moment_μB_per_formula_unit": 0.26, "magnetisation_T": 0.021, "site_moments_μB": {"Ti1": 0.16}, "spin_polarisation_at_fermi_level_percent": -9, "with_spin_orbit": {"sizes_of_spin_moments_μB": {"Ti": {"from": 0.03, "to": 0.3}}, "net_spin_moment_μB_per_formula_unit": 0.48}, "without_it_on_the_same_k_points": {"sizes_of_spin_moments_μB": {"Ti": {"from": 0.03, "to": 0.3}}, "net_spin_moment_μB_per_formula_unit": 0.48}}, "structure": {"cell": {"a": 4.797, "c": 12.205}, "sites": [["Ti", "2a", 0, 0, 0], ["Ti", "8g", 0, 0.5, 0.1158], ["W", "2b", 0, 0, 0.5], ["Sn", "4e", 0, 0, 0.2498]], "relaxed_in": "r²SCAN", "starting_structure": "a calculated one from the Alexandria database"}, "ground_state": {"method": "r²SCAN", "program": "dft", "energy_above_hull_meV_per_atom": 67}, "notes_on_the_results": {"notes": ["The polarisation is averaged over about 0.1 eV, and is negative since it favours the minority spin.", "The magnetic order is undecided, since the lowest states are too close to rank with confidence. The values are for one of them. DFT often gives a metal weak moments that the real one lacks, so this one's may not be real.", "This is the lowest state found from eight collinear starts. With the full k-points, and relaxed only where that promised a gain, the best other state, which has no moments, lies 0.4 meV per magnetic atom higher. The atoms that count as magnetic here are 1/5 of the Ti.", "Its states at the Fermi level have no value with spin–orbit coupling, since the ground state and the further runs with it and without it don't all have the same net moment, which may or may not be the coupling's doing."]}}